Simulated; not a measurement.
{"material": "amorphous SiO₂/largely crystalline HfO₂ with an oxide layer of 75% Li and 25% Eu", "family": "dipole layers between amorphous silica and largely crystalline hafnia", "design": {"dopant": "Li", "codopant": "Eu", "share": 25}, "added_cations_1e14_per_cm2": {"Eu": 1.81, "Li": 5.44}, "method": "Learned potentials made this structure. NEP89 quenched the two films, and PET-MAD relaxed them, and then, with every mass set to 25 u, melted the middle of the stack at 5000 K, held it at 3200 K for 4.5 ps, cooled it to 1400 K in 9 ps and then to 100 K, and relaxed it. r²SCAN in VASP at 420 eV (PAW, Γ point, dipole correction) then relaxed it for up to 12 steps, towards 0.12 eV/Å. Atoms tagged 0 stayed where the potentials put them, and those tagged 2 moved as one body. A threshold shift is the vacuum step of a blank, which is the same stack with a layer of HfO₂, less this stack's. The learned potential is poor for open 4f shells, so it melted Y in place of Eu, and only the DFT relaxation tells the two apart. There Eu is trivalent, with its 4f electrons held in the core, so their levels are left out of the gap. Our DFT code has no PAW file of Eu, Gd or Yb with 4f in the core, so VASP calculated these cells. The undoped ones are our DFT code's.", "check_against_measurements": "This method missed its check: for six elements, differences between mean shifts were 0.32 V off, where 0.25 was allowed and predicting no change gives 0.44. That supports a large change's direction, and not its size. The other quantities are unchecked. No measured shift was compared for Eu. No measured shift was compared for Li.", "limits": "There is no silicon channel, gate metal or fixed charge, and the layer was put at the interface by hand. The potentials have no explicit long-range electrostatics. PET-MAD's energies favour large dipoles more than r²SCAN's do, so it probably exaggerates differences between layers. The slab's free faces can set its gap. The melt's height is fixed by an assumed volume for each oxide, which the added thickness mostly repeats.", "note": "This is one small glass. Its step scatters from glass to glass by 0.6 to 1.2 V, depending on the layer, so only the mean of many is a prediction. A state's shares are of its weight inside VASP's PAW spheres, and another division would give other shares.", "zero_of_the_shifts": "The blank only adds HfO₂ to HfO₂, which should shift nothing, yet its vacuum step lies 0.26 ± 0.05 V from that of the stack with no layer, for an unknown cause. So the zero of these shifts is unsure by about that much, and those from the blank were mostly more negative than the measured ones.", "threshold_shift_of_all_cells_V": {"mean": -0.708, "standard_error": 0.075, "cells": 128, "mean_from_the_stack_with_no_layer": -0.443}, "r2SCAN": {"vacuum_step_hafnia_less_silica_eV": -1.326, "slab_gap_eV": 4.276, "highest_filled_state_shares": {"Si": 0.01, "O": 0.97, "Hf": 0.0, "Li": 0.01, "Eu": 0.0}, "lowest_empty_state_shares": {"Si": 0.0, "O": 0.14, "Hf": 0.85, "Li": 0.0, "Eu": 0.01}, "threshold_shift_V": -0.695, "largest_force_left_eV_per_angstrom": 0.145, "dopants": {"Eu": {"effective_coordination_number": 6.16, "oxygen_bond_angstrom": 2.333, "share_of_its_oxygens_on_Si": 0.31, "share_of_its_oxygens_on_Hf": 0.92}, "Li": {"effective_coordination_number": 3.07, "oxygen_bond_angstrom": 1.957, "share_of_its_oxygens_on_Si": 0.47, "share_of_its_oxygens_on_Hf": 0.65}}, "Si_O_Si_bridges": 42, "oxygens_on_one_Si": 12, "O_O_bonds": 0}, "structure_from_the_learned_potentials": {"cell_angstrom": [10.5, 10.5, 28.0], "elements": "Si O O Si O O Si O O O O O O O O O O O Si Si O Si O O O O Si Si O O Si O O Si Si O Si O Si Si O O O O Si Si O O O O O O O Si Si O O O Si Si Si O O Si O O O Si O O O Si O Hf Hf O Hf O O O Hf O O Hf O O O O O O Hf Hf Hf O O O O Hf O Hf Hf O O Hf Hf O O Hf O Hf Hf O Hf O Hf O Hf O O O O O Hf O O Hf O O O Hf O O O O O O O O O O O Hf O Hf O Li Li O O Eu O Eu Li Li Li O O Li", "tags": "11011001011100100110111101100100010001010000011110010010001101101000101011122212211221222112121122221112122112222112111122112212112121122122111211111111111111", "positions_angstrom": [[6.478, 0.336, 11.547], [6.907, 9.621, 12.509], [6.627, 9.704, 5.604], [0.721, 0.62, 11.58], [9.153, 6.301, 11.94], [6.718, 4.893, 7.798], [4.509, 2.993, 8.511], [5.872, 2.947, 9.385], [7.6, 8.615, 7.896], [1.977, 4.099, 11.211], [4.292, 7.928, 12.085], [8.896, 8.616, 10.078], [5.556, 5.339, 5.461], [1.045, 4.351, 6.122], [3.965, 9.383, 9.899], [8.348, 3.036, 8.461], [1.243, 9.675, 5.735], [7.558, 4.838, 10.273], [3.775, 6.926, 13.304], [0.204, 8.68, 6.512], [6.889, 10.382, 10.003], [7.847, 2.818, 12.977], [3.551, 2.391, 13.051], [0.616, 10.125, 10.327], [4.457, 6.346, 7.58], [8.909, 3.679, 12.156], [4.631, 7.968, 10.465], [7.862, 9.688, 6.681], [9.864, 2.401, 6.424], [2.274, 6.335, 13.13], [4.021, 10.445, 8.621], [7.293, 3.114, 6.013], [2.915, 6.08, 5.488], [0.857, 3.471, 10.144], [3.371, 5.82, 8.643], [4.822, 3.277, 6.932], [7.117, 3.914, 9.042], [2.232, 0.304, 12.214], [1.555, 5.878, 6.377], [8.937, 4.951, 11.162], [3.652, 4.265, 9.061], [3.831, 10.454, 5.5], [1.917, 5.953, 7.958], [3.85, 1.557, 8.71], [6.113, 4.17, 6.459], [3.745, 0.802, 12.822], [6.209, 7.892, 10.096], [4.112, 7.646, 14.725], [7.161, 1.739, 11.98], [1.891, 1.73, 6.353], [5.171, 9.845, 7.639], [10.19, 4.595, 10.166], [8.015, 0.734, 7.17], [0.844, 2.901, 6.858], [9.401, 0.534, 14.102], [9.223, 9.119, 6.003], [2.683, 10.059, 7.785], [0.941, 3.118, 8.471], [0.012, 8.715, 9.716], [7.4, 8.895, 9.504], [2.395, 0.167, 6.298], [3.723, 6.733, 9.939], [10.043, 0.197, 12.635], [8.362, 2.306, 6.99], [4.862, 0.6, 11.635], [4.749, 7.971, 5.582], [0.517, 7.113, 6.12], [4.431, 6.442, 5.966], [0.94, 7.656, 10.418], [0.293, 8.938, 8.118], [0.523, 2.081, 10.946], [5.069, 9.499, 6.04], [8.771, 2.034, 14.044], [6.471, 2.089, 18.295], [1.243, 2.108, 18.438], [3.694, 9.108, 20.72], [4.812, 7.359, 21.008], [6.177, 0.356, 22.481], [6.895, 7.18, 14.198], [3.693, 5.613, 20.72], [4.81, 0.358, 21.006], [8.257, 10.192, 14.973], [5.014, 3.765, 18.68], [7.475, 9.102, 22.109], [3.694, 2.11, 20.718], [0.208, 7.346, 18.881], [8.945, 5.605, 20.72], [6.221, 2.102, 20.522], [8.62, 0.352, 22.531], [7.626, 5.055, 16.307], [9.229, 0.478, 16.861], [2.227, 9.106, 22.113], [3.735, 3.66, 16.87], [3.37, 3.86, 22.532], [5.04, 2.03, 16.801], [2.429, 6.238, 17.116], [8.619, 3.85, 22.53], [4.809, 3.861, 21.006], [8.624, 7.354, 22.537], [7.472, 2.101, 22.107], [2.946, 4.238, 13.042], [2.666, 8.989, 17.126], [2.59, 4.092, 15.054], [2.224, 2.108, 22.108], [3.942, 7.443, 16.792], [0.928, 3.859, 22.482], [8.946, 9.102, 20.72], [0.997, 9.222, 18.382], [2.346, 3.865, 18.322], [10.064, 7.354, 21.012], [10.06, 3.853, 21.007], [0.975, 9.097, 20.529], [7.475, 5.603, 22.109], [7.582, 7.501, 18.104], [6.45, 9.022, 18.433], [3.376, 7.361, 22.539], [3.792, 0.314, 17.26], [10.362, 5.349, 16.794], [6.815, 3.792, 13.741], [5.054, 0.37, 18.854], [6.223, 9.1, 20.525], [6.182, 7.354, 22.482], [6.373, 5.414, 14.77], [2.352, 0.379, 18.708], [6.178, 3.857, 22.48], [2.224, 5.609, 22.112], [2.563, 1.882, 16.735], [0.971, 2.102, 20.524], [7.658, 3.774, 18.704], [8.993, 3.804, 17.217], [6.222, 5.604, 20.524], [4.606, 5.472, 13.301], [0.972, 5.602, 20.526], [10.331, 3.85, 18.926], [4.27, 0.033, 14.139], [3.37, 0.36, 22.531], [8.944, 2.101, 20.716], [4.96, 5.457, 16.367], [0.933, 7.353, 22.488], [0.929, 0.358, 22.482], [10.318, 0.452, 18.816], [1.03, 5.519, 18.388], [7.881, 2.137, 16.787], [10.06, 0.353, 21.007], [5.294, 9.236, 16.709], [2.193, 8.975, 10.958], [9.31, 7.412, 17.352], [10.078, 9.136, 17.048], [10.406, 2.28, 16.942], [6.432, 5.573, 18.258], [7.584, 0.129, 18.175], [6.119, 9.253, 14.474], [1.415, 5.565, 15.549], [1.211, 2.033, 15.437], [7.987, 7.602, 12.533], [4.894, 7.394, 18.671], [0.085, 0.568, 15.177], [0.625, 6.425, 11.676]]}, "structure_after_r2SCAN": {"cell_angstrom": [10.5, 10.5, 28.0], "elements": "Si O O Si O O Si O O O O O O O O O O O Si Si O Si O O O O Si Si O O Si O O Si Si O Si O Si Si O O O O Si Si O O O O O O O Si Si O O O Si Si Si O O Si O O O Si O O O Si O Hf Hf O Hf O O O Hf O O Hf O O O O O O Hf Hf Hf O O O O Hf O Hf Hf O O Hf Hf O O Hf O Hf Hf O Hf O Hf O Hf O O O O O Hf O O Hf O O O Hf O O O O O O O O O O O Hf O Hf O Li Li O O Eu O Eu Li Li Li O O Li", "tags": "11011001011100100110111101100100010001010000011110010010001101101000101011122212211221222112121122221112122112222112111122112212112121122122111211111111111111", "positions_angstrom": [[6.501, 0.447, 11.403], [7.187, 9.818, 12.31], [6.627, 9.704, 5.604], [0.681, 0.711, 11.476], [9.164, 6.424, 11.813], [6.718, 4.893, 7.798], [4.509, 2.993, 8.511], [5.869, 2.949, 9.368], [7.6, 8.615, 7.896], [1.913, 4.26, 11.049], [4.252, 8.066, 12.006], [8.887, 8.814, 10.068], [5.556, 5.339, 5.461], [1.045, 4.351, 6.122], [3.973, 9.443, 9.91], [8.348, 3.036, 8.461], [1.243, 9.675, 5.735], [7.505, 4.848, 10.286], [3.671, 7.008, 13.13], [0.204, 8.68, 6.512], [6.721, 10.437, 9.846], [7.714, 2.899, 12.7], [3.545, 2.506, 12.814], [0.661, 10.326, 10.14], [4.457, 6.346, 7.58], [8.925, 3.827, 12.183], [4.63, 8.009, 10.408], [7.862, 9.688, 6.681], [9.864, 2.401, 6.424], [2.165, 6.441, 12.997], [4.021, 10.445, 8.621], [7.293, 3.114, 6.013], [2.915, 6.08, 5.488], [0.788, 3.554, 10.076], [3.371, 5.82, 8.643], [4.822, 3.277, 6.932], [7.117, 3.914, 9.042], [2.181, 0.382, 12.166], [1.555, 5.878, 6.377], [8.921, 5.044, 11.103], [3.652, 4.265, 9.061], [3.831, 10.454, 5.5], [1.917, 5.953, 7.958], [3.85, 1.557, 8.71], [6.113, 4.17, 6.459], [3.633, 0.904, 12.869], [6.22, 7.934, 10.093], [4.033, 7.768, 14.496], [7.086, 1.946, 11.537], [1.891, 1.73, 6.353], [5.171, 9.845, 7.639], [10.091, 4.636, 10.04], [8.015, 0.734, 7.17], [0.844, 2.901, 6.858], [9.21, 0.483, 13.806], [9.223, 9.119, 6.003], [2.683, 10.059, 7.785], [0.941, 3.118, 8.471], [0.016, 8.867, 9.711], [7.377, 8.962, 9.475], [2.395, 0.167, 6.298], [3.724, 6.764, 9.918], [9.943, 0.166, 12.375], [8.362, 2.306, 6.99], [4.917, 0.469, 11.913], [4.749, 7.971, 5.582], [0.517, 7.113, 6.12], [4.431, 6.442, 5.966], [0.934, 7.872, 10.513], [0.293, 8.938, 8.118], [0.49, 2.219, 10.98], [5.069, 9.499, 6.04], [8.427, 1.897, 13.715], [6.384, 2.17, 17.877], [1.19, 2.195, 18.023], [3.611, 9.204, 20.278], [4.728, 7.456, 20.567], [6.093, 0.453, 22.04], [6.777, 7.261, 13.827], [3.609, 5.71, 20.279], [4.726, 0.455, 20.565], [8.173, 10.119, 14.777], [4.914, 3.866, 18.298], [7.392, 9.198, 21.668], [3.611, 2.207, 20.277], [0.126, 7.434, 18.442], [8.861, 5.702, 20.279], [6.137, 2.199, 20.081], [8.536, 0.449, 22.09], [7.601, 5.13, 15.87], [9.16, 0.569, 16.542], [2.143, 9.203, 21.672], [3.654, 3.784, 16.556], [3.287, 3.957, 22.091], [4.976, 2.18, 16.39], [2.397, 6.273, 16.767], [8.536, 3.947, 22.089], [4.726, 3.958, 20.565], [8.541, 7.451, 22.096], [7.388, 2.198, 21.666], [2.898, 4.333, 12.814], [2.601, 9.039, 16.743], [2.458, 4.195, 14.736], [2.14, 2.205, 21.667], [3.862, 7.532, 16.506], [0.844, 3.955, 22.041], [8.862, 9.198, 20.278], [0.95, 9.313, 17.968], [2.244, 3.956, 17.973], [9.98, 7.45, 20.57], [9.976, 3.95, 20.566], [0.891, 9.194, 20.088], [7.391, 5.7, 21.668], [7.518, 7.675, 17.646], [6.366, 9.168, 18.026], [3.292, 7.457, 22.098], [3.718, 0.431, 16.688], [10.291, 5.419, 16.36], [6.608, 3.83, 13.4], [4.957, 0.472, 18.384], [6.139, 9.197, 20.084], [6.099, 7.451, 22.041], [6.308, 5.484, 14.418], [2.266, 0.474, 18.178], [6.094, 3.954, 22.039], [2.14, 5.706, 21.671], [2.5, 2.049, 16.324], [0.887, 2.199, 20.083], [7.581, 3.839, 18.28], [8.929, 3.87, 16.813], [6.138, 5.7, 20.083], [4.516, 5.579, 13.036], [0.889, 5.699, 20.085], [10.228, 3.96, 18.506], [3.927, 0.267, 14.337], [3.286, 0.456, 22.09], [8.86, 2.198, 20.275], [4.911, 5.541, 15.977], [0.849, 7.45, 22.046], [0.845, 0.455, 22.041], [10.248, 0.538, 18.418], [0.925, 5.604, 17.966], [7.812, 2.214, 16.39], [9.976, 0.449, 20.566], [5.234, 9.311, 16.334], [2.242, 9.147, 10.966], [9.247, 7.55, 16.87], [10.068, 9.249, 16.629], [10.339, 2.369, 16.564], [6.413, 5.696, 17.841], [7.512, 0.262, 17.831], [6.004, 9.315, 14.134], [1.318, 5.731, 15.11], [1.08, 2.182, 15.073], [8.054, 7.81, 12.333], [4.836, 7.513, 18.324], [-0.066, 0.704, 14.816], [0.585, 6.642, 11.746]]}, "run_times": ["melt and quench of 2 cells with the learned potential PET-MAD, 64 runs (158 atoms): 2,385 to 8,023 s each on 4 vCPUs (AMD EPYC, Intel Xeon).", "r²SCAN relaxation in VASP, 128 runs (158 atoms): 841 to 3,343 s each on 16 vCPUs (AMD EPYC, Intel Xeon).", "HSE06 single point in VASP, 4 runs (158 atoms): 1,158 to 1,667 s each on 16 vCPUs (AMD EPYC, Intel Xeon)."]}